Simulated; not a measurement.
{"step": "SiH2I2* → SiHI2* + H*", "covered_by": "CH2CHCH2*, 7 in the cell, or 6.3 a nm²", "face": "CoSi₂(111)", "about": "Part of a network of reactions for the thermal atomic layer deposition of CoSi2 on itself. The slab was cut from the crystal at rev-vdW-DF2's lattice (a = 5.349 Å), and is 10.7 Å thick, with its lowest 50% of atoms held and Si outermost. In rev-vdW-DF2 it had the lowest surface energy of 18 endings of 9 low-index faces that aren't polar, each in its smallest cell, at chemical potentials midway between those of the film's equilibria with its two neighbouring solids. In rev-vdW-DF2's tests of this slab with Cl, CO and an adatom, a finer k-mesh than the energies' moved an energy of adsorption by up to 0.02 eV (1.6%), a wider cell (where the site was the same) by 0.01 eV (1.2%), and more held layers by 0.09 eV (7.5%), where the percentages are of those energies' mean size.", "method": "Plane-wave PAW DFT in our DFT code. rev-vdW-DF2 made the structures and vibrations, from starts that learned potentials proposed, and r²SCAN+rVV10, optB88-vdW and RPBE are single points on those structures. optB88-vdW is close kin to rev-vdW-DF2, so their agreement shows little. RPBE has no dispersion, so it binds large fragments too weakly, to the slab and to each other. A star marks what is adsorbed. Energies are electronic, with no zero-point energy unless they say so. PET-MAD ran with D3 dispersion. The slab is Co36Si72, with its lowest 54 atoms held, in a cell of 1.12 nm² by 30 Å, with a dipole correction. Its k-mesh is 2×2 shifted for structures and 3×3 shifted for energies, which are extrapolated from a Gaussian smearing of 0.2 eV. Each energy had a search for lower electronic states. rev-vdW-DF2's also tested for a magnet, and the other methods have spin only where it found one. In a bond or a structure the slab's atoms are marked (s) and the layer's (l), and z is from the slab's highest atom under the layer alone. Atoms count as bonded within 1.22 times the sum of their covalent radii plus 0.1 Å, and hollows of different stacking aren't told apart. Wavenumbers are with the slab held still, so by the reduced mass the stretch of a bond to one of its atoms is too low, by up to about half where that atom is much the lighter. The layer is held still too, so the stretch of a heavy atom's bond to one of its light atoms can be several times too low. The layer's copies are spectators, and whatever the equation names is added to them. Every structure has that same count, which stay whole on the slab but are arranged anew, and its energy is taken against the layer alone, as its own search arranged it, which needn't be the lowest way. What is added can squeeze the spectators into the rest of a small cell, which can cost more than on a wide face at this coverage. Only a metal atom that is added, bare or in a complex, may bond to spectators, and not if one of its ligands is their like. Any other bond to one counts as another species, and so as another step. Whether such a layer would form, or last at a process's temperature, isn't tested here. Each reactant and product is at its lowest found, in a cell of its own with the whole layer. But SiH2I2* was sought by landing the free molecule, so a lower form may lie behind a barrier. A path may pass through such a form, and the values still count from the given one.", "the_layer_alone_in_rev-vdW-DF2": {"copies_by_their_bonds": {"C to 1 Si": 5, "C to 1 Co; C to 1 Si (×2)": 2}, "it_rebuilds_the_face": "It moves atoms of the slab by up to about 0.9 Å."}, "search": "The learned potential PET-MAD began 18 scans and 40 guesses with the bonds half made, tried tops in 64 further arrangements of the spectators, and refined the lowest. DFT tried 2 of its lowest paths, and a lower one may exist. Moves between sites, of the spectators too, are taken to be faster than the step.", "known_errors": ["Against 15 barriers of small molecules on Ru, Rh, Ir and NiAl, derived from measurements (three are those of functionals that match molecular beams, one of them RPBE), the mean absolute error was 0.41 eV (46% of the mean size) in rev-vdW-DF2, 0.50 (55%) in r²SCAN+rVV10, 0.35 (39%) in optB88-vdW and 0.16 (18%) in RPBE. On average rev-vdW-DF2 put the 7 from the gas 0.56 eV (77%) too low, the 5 splittings on the surface 0.29 eV (31%) too low and the 3 recombinations 0.28 eV (22%) too high. In rev-vdW-DF2, 29 differences between them of over 0.2 eV (0.87 on average) were 58% off, and 86% had the right sign. So rev-vdW-DF2 missed our pass mark (0.2 eV and 25%, with differences under 50% off and 85% right in sign). RPBE met it. Trends between faces are barely tested. No measured case had a halogen, a precursor or a large ligand, or was on Mo or a silicide.", "That check is of clean faces. Among spectators only two values were checked, water's binding among O on Ru and CO's barrier to burning among O on Rh (with 0.44 of a layer, against the measured 0.5), and the mean absolute error was 0.18 eV (20% of the mean size) in rev-vdW-DF2, 0.33 (37%) in r²SCAN+rVV10, 0.18 (21%) in optB88-vdW and 0.27 (30%) in RPBE. These are too few for a pass.", "A lower arrangement may exist. A fragment that is no step's reactant has seldom had such a start.", "Of 161 random states and tops on covered faces, a search twice as long from another seed found one lower by over 0.1 eV for 29 (18%), by 1.12 eV at most, and only a higher one for 25. It found one for 1 of the 2 that had none.", "In 14 random cases with no spin in the narrower cells, VASP's r²SCAN+rVV10 gave the saddles' heights over their two ends within 0.008 eV of this program's on average (1.0% of their mean size), and 0.04 eV at worst."], "outcome": "The top is a saddle that was converged on DFT's forces, with a negative curvature along its mode. DFT relaxations from its two sides gave the structures before and after it. Those could stop at 0.05 eV/Å, so either may be a shelf and no true minimum.", "top_above_the_reactants_eV": {"covered": {"rev-vdW-DF2": 1.88, "r²SCAN+rVV10": 2.13, "optB88-vdW": 1.86, "RPBE": 2.61, "range": "0.75 eV, 35% of their mean size (0.27 eV without RPBE)"}, "clean": {"rev-vdW-DF2": 0.33, "r²SCAN+rVV10": 0.27, "optB88-vdW": 0.37, "RPBE": 0.25}}, "top_above_the_free_molecule_eV": {"covered": {"rev-vdW-DF2": 1.4, "r²SCAN+rVV10": 1.64, "optB88-vdW": 1.19, "RPBE": 2.95, "range": "1.76 eV, 98% of their mean size (0.45 eV without RPBE)", "signs": "agree"}, "clean": {"rev-vdW-DF2": -0.2, "r²SCAN+rVV10": -0.27, "optB88-vdW": -0.26, "RPBE": 0.49}}, "rates": {"about": "By transition-state theory, at kT/h over the highest in free energy of the top and the two sides, with no tunnelling, diffusion or count of equivalent paths. Where two fragments meet, a constant is per site, and is to be multiplied by both coverages. The adsorbate's atoms vibrate harmonically on a rigid slab, with imaginary modes and those under 50 cm⁻¹ raised to that, which understates the entropy of what is loosely bound. They leave out the layer's own vibrations and the entropy of its arrangements. The products apart have no energy here, so no rise to them is counted.", "°C": [200, 300, 400], "forward": {"rev-vdW-DF2_zero_point_change_to_the_top_eV": -0.11, "rev-vdW-DF2_prefactor_over_the_top_at_300_°C_per_s": "4.4e+12", "log10_rate_constant_per_s": {"rev-vdW-DF2": [-6.2, -2.9, -0.5], "r²SCAN+rVV10": [-8.9, -5.1, -2.5], "optB88-vdW": [-6.0, -2.7, -0.4], "RPBE": [-14.0, -9.3, -6.0], "range": [8.0, 6.6, 5.6], "range_without_RPBE": [2.9, 2.4, 2.1]}}, "from_the_gas": {"about": "Of an ideal gas that is trapped at every collision, and then either leaves or takes this step, on 15 sites a nm². It assumes a free way to where the path begins, which may be a ready hole in the layer, so the real chance may be orders of magnitude lower.", "collisions_per_site_and_s_at_10_Pa": [4800.0, 4400.0, 4000.0], "log10_chance_per_collision_if_the_way_in_is_free": {"rev-vdW-DF2": [-18.8, -16.1, -14.2], "r²SCAN+rVV10": [-21.3, -18.2, -16.0], "optB88-vdW": [-16.6, -14.3, -12.6], "RPBE": [-35.3, -29.8, -25.8], "range": [18.7, 15.5, 13.2], "range_without_RPBE": [4.7, 3.9, 3.4]}}}, "in_rev-vdW-DF2": {"apart": {"SiH2I2*": "it lies clear of the slab", "H*": "H to 1 Co"}, "along_the_path": {"before": {"eV_against_the_top_on_the_structures_mesh": -1.49, "parting_Si2–H4_Å": 1.48, "bonded": "it lies clear of the slab"}, "top": {"eV_against_the_top_on_the_structures_mesh": 0.0, "parting_Si2–H4_Å": 2.03, "bonded": "H to 1 Si"}, "after": {"eV_against_the_top_on_the_structures_mesh": -0.17, "parting_Si2–H4_Å": 2.98, "bonded": "H to 1 Si"}}, "at_the_top": {"bonds_to_the_slab_Å": {"H4–Si(s)": [1.76]}, "own_bonds_Å": {"I1–Si2": 2.5, "Si2–H3": 1.49, "Si2–I5": 2.54}, "bader_charge_e": -0.38, "bader_charges_e": {"I1": -0.43, "Si2": 1.44, "H3": -0.6, "H4": -0.37, "I5": -0.42}, "work_function_eV": {"the_layer_alone": 4.17, "with_it": 4.77}, "wavenumbers_cm-1": "670i 21 36 41 51 61 98 156 305 332 626 696 920 1005 2133", "to_the_nearest_spectators_Å": ["Si2–H(l) 2.37", "Si2–H(l) 2.74", "I1–H(l) 2.96"], "structure_Å": "I1 0.00 0.00 5.12; Si2 0.81 -1.96 3.79; H3 2.28 -1.97 4.07; H4 0.82 -1.55 1.81; I5 0.21 -4.02 5.16; Si(s) 0.45 -1.25 0.11; H(l) -0.13 -3.08 1.92; H(l) 2.75 -1.77 1.86; H(l) -0.33 0.01 2.17"}}, "notes": ["SiHI2* stayed whole only on top of the layer, so no energy or rate is taken from the products.", "On the clean face, the saddle's mode hardly changes the reacting Si–H distance, so it's mainly another motion, such as a turn, a slide or an approach to the slab.", "In RPBE the reactant lies above the free molecule at this structure, so barriers and rates from that state mean little there."], "doubts": ["Some of these results are doubtful; see the notes after them."], "notes_on_the_results": {"doubts": ["SiH2I2*, with the layer, moves an atom of the slab by about 0.93 Å, so it doesn't simply lie on the face as that was cut.", "H*, with the layer, moves an atom of the slab by about 0.91 Å, so it doesn't simply lie on the face as that was cut.", "The top, with the layer, moves an atom of the slab by about 0.86 Å, so it doesn't simply lie on the face as that was cut.", "Past the top one product has yet to bond to the surface. DFT didn't follow the rest of the way, so the barrier may be too low."]}, "run_times": ["a search for a fragment's layers with the learned potential PET-MAD (196 atoms): 9,457 s on 16 vCPUs (AMD EPYC).", "anneals by molecular dynamics, and relaxations with a learned potential, and not DFT (164 atoms): 122 s on one shared H100.", "relaxations with a learned potential, and not DFT (164 atoms): 2 s on one shared H100.", "rev-vdW-DF2 relaxation of a slab in our DFT code, 5 runs (164 atoms): 166 to 255 s each on 16 vCPUs (AMD EPYC).", "rev-vdW-DF2 single point on a slab in our DFT code, with a search for lower electronic states, 3 runs (164 to 169 atoms): 62 to 554 s each on 16 vCPUs (AMD EPYC).", "a search for a fragment's poses with the learned potential PET-MAD (113 atoms): 597 s on 16 vCPUs (AMD EPYC).", "a search for a step's saddles with the learned potential PET-MAD, 2 runs (113 to 169 atoms): 2,567 to 4,238 s each on 16 vCPUs (AMD EPYC, Intel Xeon).", "a search for a fragment's poses among spectators with the learned potential PET-MAD (169 atoms): 2,736 s on 16 vCPUs (Intel Xeon).", "rev-vdW-DF2 search for a saddle and its ends in our DFT code, with the learned potential PET-MAD choosing the steps (169 atoms): 1,883 s on 16 vCPUs (Intel Xeon).", "r²SCAN+rVV10 single point on a slab in our DFT code, with a search for lower electronic states, 2 runs (164 to 169 atoms): 289 to 339 s each on 16 vCPUs (AMD EPYC, Intel Xeon).", "optB88-vdW single point on a slab in our DFT code, with a search for lower electronic states, 2 runs (164 to 169 atoms): 91 to 96 s each on 16 vCPUs (AMD EPYC).", "RPBE single point on a slab in our DFT code, with a search for lower electronic states, 2 runs (164 to 169 atoms): 72 to 125 s each on 16 vCPUs (AMD EPYC, Intel Xeon).", "rev-vdW-DF2 force constants of an adsorbate by finite differences in our DFT code (169 atoms): 1,091 s on 16 vCPUs (Intel Xeon)."]}